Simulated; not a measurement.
{"series": "Binding of F⁻, to give M(IV) with 3 × fluoride, at a net charge of +1", "what_changes": "the element M", "about": "These values are gathered from the members' own records, and the series may have further members that aren't given here. A pair of members is compared in the methods that have both. The methods disagree on it if two put it in opposite orders, each by more than any stated margin, and it's otherwise too close to tell if one is within that margin. Signs are counted likewise. A percentage is null where the mean size is within the margin. Agreement between methods doesn't show that they're right.", "quantities": [{"quantity": "log₁₀ K of binding, with 12 outer waters", "methods_and_checks": ["Single points in def2-TZVPD and SMD water, with any CCSD(T) in a local approximation (DLPNO) and near its basis limit, on B3LYP-D4's structures and vibrations of the lowest forms that a learned potential proposed, at 25 °C. Any CCSD(T) has ωB97M-V's outer waters. All methods share their arrangements, which scatter by about 6 kJ/mol a solute, so small differences between members may be chance. Against 553 binding constants that were measured, or follow from measured constants, ωB97M-V's values with 12 outer waters were 2.5 powers of ten off on average (50% of their mean size), with a mean error of +1.8. The other methods' average misses were: PBE0-D3(BJ) 3.3, r²SCAN-D4 2.9, CCSD(T) 2.5 (on 131). Between like-charged cases that differ only in the ion or the ligand, the 2741 changes were off by 67% of their measured mean size, and 92% of the 1754 of a power of ten or more had the right sign. Within one oxidation state, the 2708 changes were off by 67% of their measured mean size, and 92% of the 1736 of a power of ten or more had the right sign. The check of ωB97M-V, whose marks were 2 powers of ten, 50% and 85%, was missed.", {"for": ["Ti"], "about": "The local approximation can err more for a metal's oxo ions than for other species. On seven such reactions it was within 0.04 eV of canonical CCSD(T) for four, and off by 1.0, 2.2 and 2.3 powers of ten for the rest, the last being for HMnO₄'s pKa with no outer waters, which it puts at −2.0 against the canonical −4.3 (about 50% off)."}], "members": [{"member": "Ti", "note": "[TiF₂(H₂O)₄]²⁺ + F⁻ ⇌ [TiF₃(H₂O)₃]⁺ + H₂O.", "ωB97M-V": 7.1, "PBE0-D3(BJ)": 6.6, "r²SCAN-D4": 5.9, "CCSD(T)": 8.4}, {"member": "Zr", "note": "[ZrF₂(H₂O)₆]²⁺ + F⁻ ⇌ [ZrF₃(H₂O)₅]⁺ + H₂O.", "ωB97M-V": 3.0, "PBE0-D3(BJ)": 2.1, "r²SCAN-D4": 2.4, "CCSD(T)": 4.6}, {"member": "Sn", "note": "[SnF₂(H₂O)₄]²⁺ + F⁻ ⇌ [SnF₃(H₂O)₃]⁺ + H₂O.", "ωB97M-V": 4.6, "PBE0-D3(BJ)": 3.8, "r²SCAN-D4": 3.5, "CCSD(T)": 6.7}, {"member": "Ce", "note": "[CeF₂(H₂O)₆]²⁺ + F⁻ ⇌ [CeF₃(H₂O)₅]⁺ + H₂O.", "ωB97M-V": 5.8, "PBE0-D3(BJ)": 5.6, "r²SCAN-D4": 5.7}, {"member": "Hf", "note": "[HfF₂(H₂O)₆]²⁺ + F⁻ ⇌ [HfF₃(H₂O)₅]⁺ + H₂O. Its record lists a doubt.", "ωB97M-V": 7.8, "PBE0-D3(BJ)": 8.4, "r²SCAN-D4": 7.9, "CCSD(T)": 9.9}], "agreement": {"margin": 0.5, "all methods": {"on_each_member's_sign": {"agree": 5, "disagree": 0}, "on_each_pair's_order": {"agree": 9, "disagree": 0, "too_close_to_tell": 1}}, "PBE0-D3(BJ) against ωB97M-V": {"on_each_member's_sign": {"agree": 5, "disagree": 0}, "on_each_pair's_order": {"agree": 10, "disagree": 0}, "mean_difference": -0.36, "mean_absolute_difference_as_percent_of_the_mean_size": 10.6, "mean_absolute_difference_in_changes_between_members_as_percent_of_their_mean_size": 29.8}, "r²SCAN-D4 against ωB97M-V": {"on_each_member's_sign": {"agree": 5, "disagree": 0}, "on_each_pair's_order": {"agree": 9, "disagree": 0, "too_close_to_tell": 1}, "mean_difference": -0.58, "mean_absolute_difference_as_percent_of_the_mean_size": 11.0, "mean_absolute_difference_in_changes_between_members_as_percent_of_their_mean_size": 29.8}, "CCSD(T) against ωB97M-V": {"on_each_member's_sign": {"agree": 4, "disagree": 0}, "on_each_pair's_order": {"agree": 6, "disagree": 0}, "mean_difference": 1.78, "mean_absolute_difference_as_percent_of_the_mean_size": 31.6, "mean_absolute_difference_in_changes_between_members_as_percent_of_their_mean_size": 17.2}}}, {"quantity": "log₁₀ K of binding, with no outer waters", "methods_and_checks": ["Single points in def2-TZVPD and SMD water, with any CCSD(T) in a local approximation (DLPNO) and near its basis limit, on B3LYP-D4's structures and vibrations of the lowest forms that a learned potential proposed, at 25 °C. Each species' form was chosen by ωB97M-V, allowing for outer waters, and so needn't be its lowest without them, or in another method. Against 553 binding constants that were measured, or follow from measured constants, ωB97M-V's values with no outer waters were 9.3 powers of ten off on average (185% of their mean size), with a mean error of +9.3. The other methods' average misses were: PBE0-D3(BJ) 10.0, r²SCAN-D4 10.1, LC-ωPBE-D3(BJ) 10.4, CCSD(T) 9.1 (on 188). Between like-charged cases that differ only in the ion or the ligand, the 2741 changes were off by 121% of their measured mean size, and 93% of the 1754 of a power of ten or more had the right sign. Within one oxidation state, the 2708 changes were off by 120% of their measured mean size, and 93% of the 1736 of a power of ten or more had the right sign. The check of ωB97M-V, whose marks were 2 powers of ten, 50% and 85%, was missed.", {"for": ["Ti"], "about": "The local approximation can err more for a metal's oxo ions than for other species. On seven such reactions it was within 0.04 eV of canonical CCSD(T) for four, and off by 1.0, 2.2 and 2.3 powers of ten for the rest, the last being for HMnO₄'s pKa with no outer waters, which it puts at −2.0 against the canonical −4.3 (about 50% off)."}], "members": [{"member": "Ti", "note": "[TiF₂(H₂O)₄]²⁺ + F⁻ ⇌ [TiF₃(H₂O)₃]⁺ + H₂O.", "ωB97M-V": 31.5, "PBE0-D3(BJ)": 31.6, "r²SCAN-D4": 32.8, "LC-ωPBE-D3(BJ)": 30.8, "CCSD(T)": 32.8}, {"member": "Zr", "note": "[ZrF₂(H₂O)₆]²⁺ + F⁻ ⇌ [ZrF₃(H₂O)₅]⁺ + H₂O.", "ωB97M-V": 21.5, "PBE0-D3(BJ)": 21.7, "r²SCAN-D4": 23.0, "LC-ωPBE-D3(BJ)": 20.7, "CCSD(T)": 23.1}, {"member": "Sn", "note": "[SnF₂(H₂O)₄]²⁺ + F⁻ ⇌ [SnF₃(H₂O)₃]⁺ + H₂O.", "ωB97M-V": 27.8, "PBE0-D3(BJ)": 27.9, "r²SCAN-D4": 29.0, "LC-ωPBE-D3(BJ)": 27.1, "CCSD(T)": 29.9}, {"member": "Ce", "note": "[CeF₂(H₂O)₇]²⁺ + F⁻ ⇌ [CeF₃(H₂O)₅]⁺ + 2 H₂O.", "ωB97M-V": 25.1, "PBE0-D3(BJ)": 26.2, "r²SCAN-D4": 26.0, "LC-ωPBE-D3(BJ)": 26.1}, {"member": "Hf", "note": "[HfF₂(H₂O)₆]²⁺ + F⁻ ⇌ [HfF₃(H₂O)₅]⁺ + H₂O. Its record lists a doubt.", "ωB97M-V": 23.5, "PBE0-D3(BJ)": 23.5, "r²SCAN-D4": 24.8, "LC-ωPBE-D3(BJ)": 22.5, "CCSD(T)": 25.6}], "agreement": {"margin": 0.5, "all methods": {"on_each_member's_sign": {"agree": 5, "disagree": 0}, "on_each_pair's_order": {"agree": 10, "disagree": 0}}, "PBE0-D3(BJ) against ωB97M-V": {"on_each_member's_sign": {"agree": 5, "disagree": 0}, "on_each_pair's_order": {"agree": 10, "disagree": 0}, "mean_difference": 0.3, "mean_absolute_difference_as_percent_of_the_mean_size": 1.2, "mean_absolute_difference_in_changes_between_members_as_percent_of_their_mean_size": 9.5}, "r²SCAN-D4 against ωB97M-V": {"on_each_member's_sign": {"agree": 5, "disagree": 0}, "on_each_pair's_order": {"agree": 10, "disagree": 0}, "mean_difference": 1.24, "mean_absolute_difference_as_percent_of_the_mean_size": 4.8, "mean_absolute_difference_in_changes_between_members_as_percent_of_their_mean_size": 5.3}, "LC-ωPBE-D3(BJ) against ωB97M-V": {"on_each_member's_sign": {"agree": 5, "disagree": 0}, "on_each_pair's_order": {"agree": 10, "disagree": 0}, "mean_difference": -0.44, "mean_absolute_difference_as_percent_of_the_mean_size": 3.2, "mean_absolute_difference_in_changes_between_members_as_percent_of_their_mean_size": 16.9}, "CCSD(T) against ωB97M-V": {"on_each_member's_sign": {"agree": 4, "disagree": 0}, "on_each_pair's_order": {"agree": 6, "disagree": 0}, "mean_difference": 1.77, "mean_absolute_difference_as_percent_of_the_mean_size": 6.8, "mean_absolute_difference_in_changes_between_members_as_percent_of_their_mean_size": 8.5}}}, {"quantity": "the product's shortest bond from the centre to that ligand, in Å", "methods_and_checks": ["B3LYP-D4 in C-PCM water, with no outer waters. Each species' form was chosen by ωB97M-V, allowing for outer waters, and so needn't be its lowest without them, or in another method."], "members": [{"member": "Ti", "note": "In [TiF₃(H₂O)₃]⁺.", "B3LYP-D4": 1.779}, {"member": "Zr", "note": "In [ZrF₃(H₂O)₅]⁺.", "B3LYP-D4": 1.981}, {"member": "Sn", "note": "In [SnF₃(H₂O)₃]⁺.", "B3LYP-D4": 1.956}, {"member": "Ce", "note": "In [CeF₃(H₂O)₅]⁺.", "B3LYP-D4": 2.102}, {"member": "Hf", "note": "In [HfF₃(H₂O)₅]⁺.", "B3LYP-D4": 1.987}]}]}